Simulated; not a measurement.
{"property": "capture of carriers at a defect's level", "host": "monoclinic HfO₂", "formula": "HfO2", "space_group": "P2_1/c", "defect": "Sn on a site of Hf next to Sn on a site of Hf", "symbol": "Sn_Hf–Sn_Hf", "level": "(-2/-3)", "series": ["Capture at the levels of Sn_Hf–Sn_Hf in monoclinic HfO₂", "Capture at the (-2/-3) level of Sn_Hf in monoclinic HfO₂, alone and with a neighbouring defect"], "method": "Every value is calculated by DFT, and not measured, in our plane-wave PAW DFT code. Each is under its method's name: the screened hybrid HSE06; DD-r²SCAN, which is r²SCAN with a share of 1/ε∞ = 0.22 of unscreened exact exchange; the middle-range hybrid HISS; or plain r²SCAN, whose gap is too narrow. The cell has 144 sites, on r²SCAN's lattice, with one mean-value k-point and smooth cutoffs centred on 510 eV (HSE06 and HISS) and 540 eV (DD-r²SCAN and r²SCAN). Each charge's start came from a search of many sites, shapes and spins in r²SCAN and HSE06, on an earlier build. HSE06 relaxed those starts. To find two states that a downhill path joins, one charge's structure is then given the other charge and relaxed. Each method relaxed both states at those spins, and followed each along the line through the minima, with closed shells kept unpolarised. Lower electronic states were searched for at both minima's structures, and not at the other points. The points take a looser SCF tolerance than the default, which moved a test's energy by under 0.2 meV. Where the carrier leaves its orbital on the defect, the difference of the two curves is extended as a straight line. Levels have Kumagai and Oba's correction (Phys. Rev. B 89, 195205), and count from that method's own band edges. The ions beyond the cell are added, as a second vibration that a point charge displaces, to the relaxation energies, Huang–Rhys factors, light, barriers and cross-sections. Cross-sections follow Alkauskas, Yan and Van de Walle (Phys. Rev. B 90, 075202), on each method's anharmonic curves. All take HSE06's electron–phonon coupling with the bands within 26 meV of the edge, uncorrected for the cell's charge, and a point charge's Sommerfeld factor at HSE06's harmonic mean mass. That analysis is by our own code. There is no spin–orbit coupling, dispersion term, vibrational entropy or narrowing of the gap by vibrations.", "lab_check": {"result": "This kind missed most of the marks that were set before it was compared with measurements. Only its levels passed. The figures are HSE06's, mostly for Si, Ge and GaN, and no gate oxide or silicon nitride was checked.", "levels": "Passed in HSE06 and DD-r²SCAN, and missed in the other two. 55 of 57 were found, and missed by 0.13 eV on average (10% of the gap), and by up to 0.67. DD-r²SCAN's missed by 0.13, HISS's by 0.18 and r²SCAN's by 0.28. Differences within a host missed by 0.14 eV, which is 90% of their mean size, though those over 0.2 eV had the right sign in 93% of pairs. The only three in oxides (Ga₂O₃ and ZnO) were all about 0.4 eV too shallow (34 to 71% of their depth). HSE06's gaps of GaN and AlN are 8% too narrow, and the other hybrids' 5 to 16% too wide. Oxides' gaps may be further off.", "relaxation_energies": "Missed. 20 were too large by 0.17 eV on average (53% of the measured mean), as an offset and not a factor, and the other hybrids' were larger still. In GaN about 0.07 eV of that comes from how the measured ones are defined. Changes within a host were good to 28%, and those over 0.1 eV had the right sign in 96% of pairs. Ten phonon energies were 37% too low, largely as they leave out the ions beyond the cell.", "light": "Missed. All 16 energies were too low, by 0.45 eV on average (17%; DD-r²SCAN's missed by 12% and HISS's by 11%) and by up to 1.3 in ZnO, though changes over 0.2 eV within a host all had the right sign. Ten widths in GaN were within 11% on average, but their order was unreliable.", "cross_sections": "Missed badly. 30 of 44 got a value. The 16 that release under three times their relaxation energy were off by a median factor of 10, and by up to 10⁵. The other 14 were off by a median factor of about 6,000, and by up to 10¹⁰ or more, nearly all too low, as were all 7 at attractive centres.", "barriers": "Missed. The cross-sections' own had a value for only 11, which missed by 0.02 eV on average, or as much as their size. Of the 16 classical barriers on the curves, 8 were under 0.1 eV, and the rest were 0.12 to 2.3 eV. So a high barrier or a small cross-section here doesn't show that the real capture is slow."}, "known_error": "A random sample, of 69 levels of 25 defects, was repeated in HSE06 in a cell about twice as large, at one k-point. In gaps over 2 eV the levels moved by 0.3% of the gap on average, the relaxation energies by 1.5% of their mean and the barriers by 5% of theirs. In narrower gaps those were 1.3%, 7% and 27%, the last mostly in a few cases. Cross-sections typically moved under twofold, but at worst by over 10⁵ (in Ge). By the later, fuller set of those repeats, about one in nine distances between the minima, and one in seven Huang–Rhys factors, moved by 10% or more. Searching 26 crossings in all coordinates changed their barriers by about 20% of their mean, and lowered 5 by over 0.1 eV. In a small cell, VASP's HSE06 repeated 172 sums of the two relaxation energies to 0.3% of their mean in the wider gaps, and to 0.5% in the narrower. In one more it ended in another electronic state, and was 55% higher. A barrier that rests on an extended curve is rough. Searching 61 defects again, with three times the random moves, found a lower state at 7 of their 183 stable charges (4%).", "definitions": "Q is the mass-weighted distance along the straight line from the higher charge's minimum (x = 0) to the lower's (x = 1). A charge's relaxation energy is its energy at the other's structure above its own minimum. Its phonon energy is from the cell's curvature along Q about that minimum, and its Huang–Rhys factor counts the phonons in its relaxation. A barrier on the curves is the least classical energy at which the two states meet, with the carrier at its band's edge. Tunnelling or a crossing off the line can make a real activation energy far lower, and a repulsive centre's field adds to it. Marcus's is (released − λ)²/4λ, for the mean relaxation energy λ, where the two are within twofold. A capture is inverted if it releases more than the final charge's relaxation energy. Light's energies are vertical ones, between the level and that band's edge. They're given where they lie in the gap and both charges keep the carrier on the defect, and don't show that it glows. A width is at half height, for a Gaussian. It takes one vibration along the line for all those in the cell, and so is narrower than they would give wherever soft and stiff ones both take part. A cross-section is for direct capture by many phonons alone, into one final structure, and is the coefficient over √(3kT/m), with the density-of-states mass. It leaves out capture through excited or hydrogen-like states, other vibrations, Auger capture and light, so a real one can be far larger. The carrier is taken to be in its band, though many oxides trap holes by themselves. A host's atom between the sites, with an empty site beside it, has sometimes just swung aside by about 1 Å, with its bonds whole. A small v is a vacancy.", "notes_with_values_in_HSE06_unless_they_name_another_method": ["In this host HSE06 traps a hole with no defect, about 0.11 eV from its band's edge. So a defect binds one only by as much as its level is deeper than that.", "Some of these results are doubtful; see the notes after them."], "band_gap_eV": {"HSE06": 5.72, "DD-r²SCAN": 6.58, "HISS": 6.58, "r²SCAN": 4.59}, "level_above_valence_band_eV": {"HSE06": 5.22, "DD-r²SCAN": 5.79, "HISS": 6.02, "r²SCAN": 4.42}, "distance_between_the_minima_u½Å": {"HSE06": 2.48, "DD-r²SCAN": 2.58, "HISS": 2.64, "r²SCAN": 2.33}, "longest_move_of_an_atom_Å": {"HSE06": 0.23, "DD-r²SCAN": 0.25, "HISS": 0.25, "r²SCAN": 0.22}, "part_of_each_relaxation_energy_from_ions_beyond_the_cell_eV": 0.28, "states": [{"charge": -2, "net_spin_μB": 0, "structure_in_HSE06": "One Sn lies on a 7-fold site of Hf, with 6 O at 1.97 to 2.13 Å. One Sn lies on a 7-fold site of Hf, with 7 O at 2.15 to 2.64 Å. Those two atoms are 3.78 Å apart.", "relaxation_energy_eV": {"HSE06": 1.39, "DD-r²SCAN": 1.52, "HISS": 1.62, "r²SCAN": 1.22}, "phonon_energy_meV": {"HSE06": 44, "DD-r²SCAN": 45, "HISS": 45, "r²SCAN": 43}, "Huang_Rhys_factor": {"HSE06": 29.0, "DD-r²SCAN": 31.0, "HISS": 33.0, "r²SCAN": 25.0}}, {"charge": -3, "net_spin_μB": 1, "structure_in_HSE06": "One Sn lies on a 7-fold site of Hf, with 6 O at 2.03 to 2.36 Å. One Sn lies on a 7-fold site of Hf, with 7 O at 2.11 to 2.63 Å. Those two atoms are 3.74 Å apart.", "relaxation_is_a_rough_one_from_an_extended_curve_in": "HSE06, DD-r²SCAN, HISS and r²SCAN", "relaxation_energy_eV": {"HSE06": 1.14, "DD-r²SCAN": 1.22, "HISS": 1.31, "r²SCAN": 1.03}, "phonon_energy_meV": {"HSE06": 36, "DD-r²SCAN": 37, "HISS": 37, "r²SCAN": 35}, "Huang_Rhys_factor": {"HSE06": 27.0, "DD-r²SCAN": 29.0, "HISS": 31.0, "r²SCAN": 25.0}}], "electron_capture": {"reaction": "Sn_Hf–Sn_Hf(-2) + e⁻ → Sn_Hf–Sn_Hf(-3)", "centre": "repulsive", "energy_released_eV": {"HSE06": 0.5, "DD-r²SCAN": 0.79, "HISS": 0.56, "r²SCAN": 0.17}, "barrier_rests_on_an_extended_curve_in": "DD-r²SCAN and r²SCAN", "barrier_on_the_curves_eV": {"DD-r²SCAN": 0.05}, "Marcus's_barrier_eV": {"HSE06": 0.12, "DD-r²SCAN": 0.06, "HISS": 0.14, "r²SCAN": 0.2}, "absorbed_light_that_frees_the_carrier_eV": {"HSE06": 1.9, "DD-r²SCAN": 2.32, "HISS": 2.18, "r²SCAN": 1.38}, "direct_multiphonon_cross_section_at_300_K_cm²": {"HSE06": 2.7e-19, "DD-r²SCAN": 3.1e-18, "HISS": 9.9e-20, "r²SCAN": 6.1e-21}, "its_range_among_the_hybrids_in_decades": 1.5, "in_HSE06": {"coupling_eV_per_u½Å": 0.077, "coupling_taken_at": "Sn_Hf–Sn_Hf(-3)", "Sommerfeld_factor_at_300_K": 0.00016, "coefficient_at_300_K_cm³_per_s": 2.5e-12, "cross_section_cm²": {"150 K": 5.5e-21, "450 K": 2e-18}, "its_activation_energy_near_300_K_eV": 0.14}}, "hole_capture": {"reaction": "Sn_Hf–Sn_Hf(-3) + h⁺ → Sn_Hf–Sn_Hf(-2)", "centre": "attractive", "energy_released_eV": {"HSE06": 5.22, "DD-r²SCAN": 5.79, "HISS": 6.02, "r²SCAN": 4.42}, "barrier_rests_on_an_extended_curve_in": "HSE06, DD-r²SCAN, HISS and r²SCAN", "barrier_on_the_curves_eV": {"HSE06": "over 2.5", "DD-r²SCAN": "over 0.5", "HISS": "over 0.5", "r²SCAN": "over 2.5"}, "Marcus's_barrier_eV": {"HSE06": "over 2.5", "DD-r²SCAN": "over 2.5", "HISS": "over 2.5", "r²SCAN": 2.42}, "emitted_light_eV": {"HSE06": 3.82, "DD-r²SCAN": 4.26, "HISS": 4.4, "r²SCAN": 3.2}, "its_width_at_0_K_eV": {"HSE06": 0.57, "DD-r²SCAN": 0.6, "HISS": 0.61, "r²SCAN": 0.53}, "doubts_on_the_cross_section": "In HSE06 the capture releases over three times its relaxation energy, where one vibration gives far too little, and other routes usually take over. An attractive centre often captures much faster through its hydrogen-like states.", "direct_multiphonon_cross_section_at_300_K_cm²": {"HSE06": "under 1e-24", "r²SCAN": "under 1e-24"}, "in_HSE06": {"coupling_eV_per_u½Å": 0.014, "coupling_taken_at": "Sn_Hf–Sn_Hf(-3)", "Sommerfeld_factor_at_300_K": 45.0}}, "agreement_between_methods": {"the_level_lies": {"in the gap's upper half": "HSE06, DD-r²SCAN, HISS and r²SCAN"}, "the_lower_barrier_on_the_curves_is": {"the electron's": "HSE06 and r²SCAN"}, "the_electron's_capture_is": {"not inverted": "HSE06, DD-r²SCAN, HISS and r²SCAN"}, "the_hole's_capture_is": {"inverted": "HSE06, DD-r²SCAN, HISS and r²SCAN"}, "range_of_λ_among_the_hybrids_as_percent_of_its_mean": 15}, "atoms_in_HSE06": {"orbital_that_takes_the_carrier": "By Löwdin's projections at x = 0.5 and one k-point, which can make like atoms differ, it has 43% on Sn1 (mostly s), 6% on O3 (mostly p) and 5% on O1 (mostly p), and 5% on the half of the atoms that is furthest from the defect.", "bonds_and_near_distances_that_change_most_Å_from_-2_to_-3": ["O3–Sn1 2.080 → 2.312", "O6–Sn1 2.135 → 2.361", "O5–Sn1 2.123 → 2.332", "Hf4–O3 2.341 → 2.162", "Hf2–O6 2.295 → 2.200", "O3–Hf1 2.186 → 2.122"], "columns": "atom | place at x = 0, in Å from the defect's middle | move to x = 1, in Å | moments at x = 0 and 1, in μB | Bader charges likewise", "nearest_atoms": ["Sn1 | -1.33 -1.31 0.28 | 0.05 0.05 -0.06 | 0.00 0.40 | 2.61 2.07", "Sn2 | 1.33 1.31 -0.28 | 0.02 0.04 -0.01 | 0.00 0.01 | 1.55 1.53", "O1 | -0.53 0.26 -0.61 | -0.01 0.21 0.05 | 0.00 0.08 | -1.35 -1.35", "O2 | 0.42 -2.29 0.47 | 0.10 0.05 -0.02 | 0.00 0.06 | -1.36 -1.36", "O3 | -2.03 -2.57 -1.22 | -0.05 -0.17 -0.14 | 0.00 0.09 | -1.39 -1.39", "O4 | -0.59 -0.56 2.09 | 0.00 0.01 0.03 | 0.00 0.03 | -1.36 -1.36", "O5 | -2.43 -2.77 1.36 | -0.10 -0.07 0.03 | 0.00 0.06 | -1.40 -1.39", "O6 | -2.91 -0.13 1.10 | -0.11 0.11 0.12 | 0.00 0.05 | -1.40 -1.40", "O7 | 0.34 3.07 0.47 | 0.02 0.03 -0.02 | 0.00 0.00 | -1.35 -1.36", "O8 | 0.71 2.07 -2.28 | 0.03 0.00 -0.03 | 0.00 0.00 | -1.36 -1.36", "O9 | 2.35 -0.27 1.35 | 0.00 0.01 0.01 | 0.00 0.00 | -1.39 -1.39", "O10 | 2.80 -0.33 -1.56 | 0.00 -0.01 -0.01 | 0.00 0.00 | -1.38 -1.39", "O11 | 3.26 2.62 -1.40 | 0.03 0.02 -0.01 | 0.00 0.00 | -1.40 -1.40", "O12 | 2.79 2.57 1.53 | 0.00 0.01 0.01 | 0.00 0.00 | -1.39 -1.40", "Hf1 | -3.59 -3.78 -0.28 | 0.00 0.00 0.00 | 0.00 0.01 | 2.76 2.76", "Hf2 | -1.77 0.96 2.76 | -0.03 -0.01 0.01 | 0.00 0.01 | 2.76 2.75", "Hf3 | -4.02 -1.63 2.34 | 0.01 0.00 -0.01 | 0.00 0.02 | 2.76 2.76", "Hf4 | -0.91 -4.21 -2.46 | -0.03 0.00 0.00 | 0.00 0.01 | 2.76 2.76"]}, "curves_in_HSE06": {"columns": "x | Q in u½Å | the cell's energy in eV above its own minimum, of Sn_Hf–Sn_Hf(-2) | of Sn_Hf–Sn_Hf(-3). Brackets mark a point that the curve leaves out, as one charge's electrons are changing their state there or before it, and a dash one that wasn't obtained.", "points": ["-1.18 | -2.93 | 2.634 | –", "-0.90 | -2.24 | 1.429 | –", "-0.62 | -1.54 | 0.627 | –", "-0.33 | -0.82 | 0.165 | (1.081)", "0.00 | 0.00 | 0.000 | (0.772)", "0.25 | 0.62 | 0.083 | 0.492", "0.50 | 1.24 | 0.313 | 0.232", "0.75 | 1.86 | 0.665 | 0.059", "1.00 | 2.48 | 1.110 | 0.000", "1.38 | 3.43 | 1.890 | 0.141", "1.79 | 4.45 | 2.756 | 0.584", "2.26 | 5.61 | (3.784) | 1.206", "3.42 | 8.49 | – | 3.868"]}, "host_crystal": {"primitive_cell_Å": ["5.1136 0.0000 -0.0068", "0.0000 5.1816 0.0000", "-0.8647 0.0000 5.2237"], "supercell_matrix": [[-1, 2, -1], [1, 2, 1], [2, -1, -1]], "nearest_image_Å": 12.4, "means_over_directions_in_r²SCAN": {"optical_permittivity": 4.55, "static_permittivity": 17.6, "mean_longitudinal_optical_phonon_meV": 83}, "masses_of_one_band_and_valley_in_HSE06": {"electron": {"density_of_states": 1.6, "harmonic_mean": 1.3}, "hole": {"density_of_states": 3.1, "harmonic_mean": 2.7}}}, "notes_on_the_results": {"notes_with_values_in_HSE06_unless_they_name_another_method": ["Sn_Hf–Sn_Hf(-3) is never the lowest charge (a negative U), by at least 0.28 eV: -2 and -4 are equal at 4.94 eV from the valence band's edge.", "In the search for starts this pair at -3 lay above its separated parts at every Fermi level, so there it isn't bound, and would last only while they can't move."]}, "run_times": ["HSE06 relaxation and search for lower electronic states in our DFT code, 3 runs (144 atoms): 31 to 37 s each on one H100.", "HSE06 in our DFT code: both charges' relaxations, the points of both curves, and the searches for lower electronic states (144 atoms): 201 s on one H100.", "HSE06 relaxation of the perfect supercell, and band edges in the primitive cell, in our DFT code (144 atoms): 19 s on one H200.", "HSE06 electron–phonon couplings with the band edges in our DFT code (144 atoms): 171 s on one H100.", "DD-r²SCAN in our DFT code: both charges' relaxations, the points of both curves, and the searches for lower electronic states (144 atoms): 261 s on one H100.", "DD-r²SCAN relaxation of the perfect supercell, and band edges in the primitive cell, in our DFT code (144 atoms): 17 s on one H200.", "HISS in our DFT code: both charges' relaxations, the points of both curves, and the searches for lower electronic states (144 atoms): 269 s on one H100.", "HISS relaxation of the perfect supercell, and band edges in the primitive cell, in our DFT code (144 atoms): 49 s on one H200.", "r²SCAN in our DFT code: both charges' relaxations, the points of both curves, and the searches for lower electronic states (144 atoms): 1,522 s on 32 vCPUs (AMD EPYC 9755).", "r²SCAN relaxation of the perfect supercell, and band edges in the primitive cell, in our DFT code (144 atoms): 20 s on 32 vCPUs (AMD EPYC)."]}